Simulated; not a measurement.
{"formula": "Mo2N", "space_group": "I4_1/amd", "property": "dilute substitutional solute", "of": {"solute": "Ti", "on_the_site_of": "Mo"}, "method": {"name": "r²SCAN supercell, relaxed in a fixed cell and corrected for its strain", "program": "dft", "known_error": "In pure non-magnetic metals, plain r²SCAN missed 22 measured heats of solution by 0.13 eV on average and up to 0.5, 32 changes of volume by 0.6 Å³ and up to 3.8, with transition metals' the worst, and 18 bindings with a vacancy by 0.07 eV and up to 0.2, and all three heats at saturation were 0.3 to 0.7 eV too high; no compound was checked."}, "notes": ["One atom of Ti took the place of one of Mo in a supercell of 72 atoms that repeats every 9.9 Å, and the atoms were relaxed in the fixed cell.", "No site between the atoms was calculated. Each relaxation kept its starting symmetry, so a lower form with less would have been missed. Zero-point motion and the entropy of vibrations are left out.", "The remaining notes are on the crystal's structure and ground state.", "A real form can lie above another if it is made at high pressure or temperature. DFT can also misrank two forms, as r²SCAN puts rutile above anatase, and hcp Co above bcc."], "caution": "The crystal's structure or ground state is in some doubt; see the notes after the results.", "structure": {"origin_choice": 2, "cell": {"a": 4.256, "c": 7.922}, "sites": [["Mo", "8e", 0, 0.25, 0.1386], ["N", "4a", 0, 0.75, 0.125]], "relaxed_in": "r²SCAN", "starting_structure": "a measured one from the Crystallography Open Database"}, "values": {"replaces": "Mo", "heat_of_solution_from_its_element_eV": -2.18, "chemical_potential_of_the_replaced_atom_for_that_heat_from_its_element_eV": 0.0, "heat_of_solution_at_saturation_eV": 0.62, "change_of_volume_Å3_per_solute_atom": -0.3}, "ground_state": {"method": "r²SCAN", "program": "dft", "energy_above_hull_meV_per_atom": 44, "magnetic_order": "none"}, "notes_on_the_results": {"notes": ["Its heat of solution on Mo is −2.18 eV, counted from ω-Ti (space group P6/mmm, lower in r²SCAN than its usual form), so dissolving it gives off heat. That is for the growth of the host that favours the solute most, with a chemical potential, counted from the element at 0 K, of 0.00 eV for Mo, in equilibrium with solid Mo₅N₆ (structure by analogy). At saturation the heat on Mo is 0.62 eV, with chemical potentials, counted from the elements at 0 K, of −2.80 eV for Ti and 0.00 eV for Mo, in equilibrium with elemental Mo and solid TiN from the Materials Project. The higher that is, the less dissolves there. The other elements' sites weren't calculated, and may be cheaper. The host lies 44 meV per atom above its competing phases, which set the chemical potentials. Its own atoms' are on average that much higher, and one element's may be several times that, which would shift the heats.", "Relaxing moves the nearest atoms: 3 N by 0.02 Å inwards on average. By the cell's stress and the host's bulk modulus, each atom of Ti would shrink the crystal by 0.3 Å³, or 3% of a mean atom's volume. The Ti has next to no moment.", "The remaining notes are on the crystal's structure and ground state.", "Another structure of this formula, one built by analogy with a form of Tc₂N, in space group P6_3/mmc, lies 25 meV per atom below the crystal."]}, "run_times": {"this_property": ["Choice of a supercell: 2 s on 16 vCPUs (Intel Xeon).", "r²SCAN single point, 6 runs: from 18 s (6 atoms, 2,160 k-points) to 6.1 min (72 atoms, 180 k-points) on 16 vCPUs (AMD EPYC), summing to 13 min.", "r²SCAN relaxation in a fixed cell, 2 runs (72 atoms, 3×3×3 k-mesh): 2.0 min (6 steps) and 3.4 min (10 steps) on 16 vCPUs (AMD EPYC).", "Together these used 5.0 vCPU-hours.", "Its runs, timed or not, include those on the perfect crystal, but not any shared ones behind its elements' energies and its competing phases."]}}